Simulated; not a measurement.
{"formula": "CrTeBr", "space_group": "P3m1", "property": "magnetocrystalline anisotropy and orbital moments", "method": {"name": "r²SCAN with spin–orbit coupling, in the projected form, by second variation", "program": "dft", "known_error": "On insulators with first-row d³ or high-spin d⁵ ions in our tests, it missed the measured anisotropy by up to 0.35 meV per magnetic atom. On eight of those in the DFT code, second variation missed by up to 0.13 meV, which was half of that crystal's measured value, and gave the wrong sign for one with a tiny anisotropy. r²SCAN has no unique form for spins that can tilt. On 60 random magnets with small cells, in the DFT code but with older PAW data and coarser k-meshes, the spin–orbit part in its multicollinear form, which we trust less, differed from the projected form's by a median of 21%, and had the other sign for 6. In the projected form, second variation came within 10% of self-consistent runs for 56 of the 58 of those that had both."}, "notes": ["These values belong to the calculated collinear order, which may well not be the real one, and another order would have others.", "None of the insulators with first-row d³ or high-spin d⁵ ions that we set against measurement had a measured anisotropy over 0.3 meV per magnetic atom. Where the calculated one was larger, PBE and r²SCAN have differed by as much as a factor of two or three.", "The anisotropy is for 0 K, and includes the dipolar energy. We haven't tested the orbital moments against measurements.", "The remaining notes are on the crystal's structure and ground state.", "Without a U, the gap in r²SCAN+rVV10 of a compound with moments on an open d shell can be several times too narrow.", "With spin–orbit coupling a gap in r²SCAN+rVV10 is usually too narrow, so it needn't be nearer the real one than the gap without.", "r²SCAN+rVV10 can choose the wrong magnetic order, or give one to a crystal that really has none."], "caution": "The crystal's structure or ground state is in some doubt; see the notes after the results.", "values": {"anisotropy_constant_MJ_per_m3": -2.89, "anisotropy_energy_meV_per_magnetic_atom": -1.4, "easy_plane_at_right_angles_to": "c", "direction_is_clear_of_the_known_error": true, "field_that_turns_it_out_of_the_plane_T": 17, "spin_magnetisation_T": 0.44, "orbital_moments_μB": {"spins along c": {"Cr": 0.017, "Te": 0.025, "Br": 0.002}, "spins along a": {"Cr": 0.017, "Te": 0.031, "Br": 0.002}}}, "structure": {"cell": {"a": 3.771, "c": 6.477}, "sites": [["Cr", "1a", 0, 0, 0], ["Te", "1b", "1/3", "2/3", 0.24], ["Br", "1c", "2/3", "1/3", 0.7663]], "relaxed_in": "r²SCAN+rVV10", "starting_structure": "a calculated one from the Alexandria database"}, "ground_state": {"method": "r²SCAN+rVV10", "program": "dft", "energy_above_hull_meV_per_atom": 0, "magnetic_order": "ferromagnetic", "kind_of_order_is_decided_in_this_method": false}, "notes_on_the_results": {"notes": ["Spin–orbit coupling is added to the collinear state by second variation. In r²SCAN the spin moments within atomic spheres are Cr 3.15, Te −0.23 μB. Without spin–orbit coupling, and on a rough k-mesh, the gap is about 0.8 eV.", "The spins lie in the plane at right angles to c. Along c they cost 1.44 meV per magnetic atom more, so K = −2.89 MJ/m³, to within about 0.05 from the k-points and their smearing.", "In meV per magnetic atom, the energy along a less that along c is made of −1.39 from spin–orbit coupling in second variation and −0.05 from the dipolar fields between the atoms (without a sample's shape). Half the change in each element's spin–orbit energy is Cr +0.03, Te −1.32, Br +0.05. That splits what two elements cause together equally between them, and would add up to the first part if second order were exact.", "Orbital moments are means over a site's atoms, projected on orthogonalised (Löwdin) atomic orbitals, in second variation, and positive where parallel to the atom's spin.", "As a magnet it has no easy axis, and so no magnetic hardness.", "The dipolar part is summed over the spin density of the run without spin–orbit coupling. It leaves out each atom's field on itself, taking an atom to be all the points that lie nearest to it.", "In its projected form, r²SCAN sees the spin density only along the direction that is being tested, so a tilt of the spins away from that direction has no exchange field.", "The finest k-mesh has 1,920 points, with a smearing of 0.05 eV. The directions are compared by their free energies at that smearing. The PAW data and the cutoff, of 528 eV, are the defaults of the DFT code.", "The remaining notes are on the crystal's structure and ground state.", "The magnetic order is undecided, since the lowest states are too close to rank with confidence.", "The gap depends on the order: in r²SCAN+rVV10 and on the same k-points, another state, with opposed spins and no net moment, has a gap that is 0.24 eV wider."]}, "run_times": {"this_property": ["r²SCAN single point (3 atoms, 240 k-points, spin-polarised): 5 s on 4 vCPUs (Intel Xeon).", "NumPy and SciPy, dipolar sum over the spin density: 1 s on 4 vCPUs (Intel Xeon).", "r²SCAN single point with force-theorem magnetic anisotropy, continued from the converged state (3 atoms, 240 k-points, 1,920-point k-mesh for the non-self-consistent bands, spin-polarised): 31 s on 4 vCPUs (Intel Xeon).", "Together these used 2.5 vCPU-minutes."]}}